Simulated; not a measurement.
{"formula": "NaCrO2", "space_group": "R-3m", "property": "magnetocrystalline anisotropy and orbital moments", "method": {"name": "r²SCAN with spin–orbit coupling, in the projected form, by second variation", "program": "dft", "known_error": "On insulators with first-row d³ or high-spin d⁵ ions in our tests, it missed the measured anisotropy by up to 0.35 meV per magnetic atom. On eight of those in the DFT code, second variation missed by up to 0.13 meV, which was half of that crystal's measured value, and gave the wrong sign for one with a tiny anisotropy. r²SCAN has no unique form for spins that can tilt. On 60 random magnets with small cells, in the DFT code but with older PAW data and coarser k-meshes, the spin–orbit part in its multicollinear form, which we trust less, differed from the projected form's by a median of 21%, and had the other sign for 6. In the projected form, second variation came within 10% of self-consistent runs for 56 of the 58 of those that had both."}, "notes": ["These values belong to the calculated collinear order, which may well not be the real one, and another order would have others.", "Spin–orbit coupling is added to the collinear state by second variation. In r²SCAN the spin moments within atomic spheres are Cr ±2.42 μB. This calculation leaves out the U, so its moments and gap differ from the ground state's. Without spin–orbit coupling, and on a rough k-mesh, the gap is about 3.0 eV.", "The anisotropy is for 0 K, and includes the dipolar energy. We haven't tested the orbital moments against measurements.", "The remaining notes are on the crystal's structure and ground state.", "In our tests on oxides, the gap in r²SCAN with a U missed measured ones by 0.5 eV on average, and was about as often too wide as too narrow.", "r²SCAN+U can choose the wrong magnetic order, or give one to a crystal that really has none."], "caution": "The crystal's structure or ground state is in some doubt; see the notes after the results.", "structure": {"cell": {"a": 2.977, "c": 15.889}, "sites": [["Na", "3a", 0, 0, 0], ["Cr", "3b", 0, 0, 0.5], ["O", "6c", 0, 0, 0.233]], "relaxed_in": "r²SCAN+U (U = 1 eV on Cr)", "starting_structure": "a calculated one from the Materials Project"}, "values": {"anisotropy_constant_MJ_per_m3": 0.26, "anisotropy_energy_meV_per_magnetic_atom": 0.065, "easy_axis": "[0.15 0.31 1]", "hard_axis": "a", "direction_is_clear_of_the_known_error": false, "orbital_moments_μB": {"spins along [0.15 0.31 1]": {"Cr": -0.024}, "spins along [0.50 1 −0.01]": {"Cr": -0.021}}}, "ground_state": {"method": "r²SCAN+U", "program": "dft", "energy_above_hull_meV_per_atom": 0, "magnetic_order": "antiferromagnetic"}, "notes_on_the_results": {"notes": ["In the calculated order, spins are opposed in 2/3 of the Cr–Cr pairs at 2.98 Å. The real crystal's pattern can be another.", "The easiest direction comes out as [0.15 0.31 1]. Spins along [0.50 1 −0.01] cost 0.065 meV per magnetic atom more, and along a, the hardest, 0.106. The barrier between the first two is K = 0.256 MJ/m³. In our tests on insulators semilocal functionals have missed by as much as this K, so which direction is easiest is in some doubt. The order has less symmetry than the crystal, and this is for the domain whose spins are reversed by the shortest step along [110] and kept by that along a.", "In meV per magnetic atom, the energy along [0.50 1 −0.01] less that along [0.15 0.31 1] is made of +0.066 from spin–orbit coupling in second variation and −0.001 from the dipolar fields between the atoms (without a sample's shape). Half the change in each element's spin–orbit energy is Na +0.000, Cr +0.064, O +0.002. That splits what two elements cause together equally between them, and would add up to the first part if second order were exact.", "Orbital moments are means over a site's atoms, projected on orthogonalised (Löwdin) atomic orbitals, in second variation, and positive where parallel to the atom's spin.", "The dipolar part is summed over the spin density of the run without spin–orbit coupling. It leaves out each atom's field on itself, taking an atom to be all the points that lie nearest to it. With touching spheres as the atoms, it would be +0.004 meV per magnetic atom, in place of −0.001.", "In its projected form, r²SCAN sees the spin density only along the direction that is being tested, so a tilt of the spins away from that direction has no exchange field.", "The finest k-mesh has 480 points, with a smearing of 0.05 eV. The directions are compared by their free energies at that smearing. The PAW data and the cutoff, of 594 eV, are the defaults of the DFT code.", "The remaining notes are on the crystal's structure and ground state.", "A non-collinear magnetic order, of which none was calculated, is likely to be lower.", "In its magnetic order, a distortion strains the crystal by up to 0.3% and shifts atoms by up to 0.01 Å, which is averaged out in the structure that is given."]}, "run_times": {"this_property": ["r²SCAN single point (16 atoms, 60 k-points, spin-polarised): 17 s on 4 vCPUs (Intel Xeon).", "NumPy and SciPy, dipolar sum over the spin density: 8 s on 4 vCPUs (Intel Xeon).", "r²SCAN single point with force-theorem magnetic anisotropy, continued from the converged state (16 atoms, 60 k-points, 480-point k-mesh for the non-self-consistent bands, spin-polarised): 3.5 min on 4 vCPUs (Intel Xeon).", "Together these used 16 vCPU-minutes."]}}